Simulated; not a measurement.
{"subject": "A step of wet etching: the Si–Si bond of SiH₂(SiH₃)–SiH₃, attacked in water by HF, with 6 further water molecules", "context": "The cluster is a free molecule that stands for one site of silicon, with no lattice to hold it. The etchant is met in dilute HF. Clusters and etchants are crossed systematically, so this needn't be a workable etch, and one step's rate isn't a film's etch rate.", "cluster_smiles": "[SiH3][SiH2:1][SiH3:2]", "etchant_smiles": "[FH:3]", "numbered_atoms": "1 is the centre, 2 leaves it, and 3 or an atom like it attacks. Protons on N, O, S and halogens are free to move, so the names are of the starting forms.", "total_charge": 0, "method": {"search": "A learned potential (OrbMol-v2), with a correction for the solvent that we fitted to DFT, searched at random for the complexes, intermediates and saddles, with protons passing directly or by way of the other molecules. It kept only paths on which the named etchant breaks the named bond, though a water may bind the centre too, and which leave the cluster's other bonds whole. So an attack by another of the molecules, on another bond or on a capping group may be faster. Most of that search ran on a quicker network that we taught to copy the potential, which then refined the lowest. All structures are closed shells, so no path by way of radicals, or of the solid's own electrons and holes, was searched.", "structures_and_vibrations": "B3LYP-D4 in PySCF, in a C-PCM continuum of water with SMD's radii (but at least 2 Å for metals), then converged the lowest candidates, followed each saddle downhill to both its ends by relaxations in short steps, and gave the vibrations, by differences of its forces. Its basis is def2-SVP on H to F, and def2-TZVP on heavier atoms without the main groups' f functions, with diffuse functions on N, chalcogens and halogens. Every structure, vibration and energy here is from DFT or beyond. ", "energies": "Final energies are single points by PySCF, in the def2-TZVPD basis with density fitting, in SMD's continuum of water at 25 °C, with SMD18's radii for Br and I and at least 2 Å for each metal. Elements past Kr have def2's scalar-relativistic core potentials, and there is no other relativity, no spin–orbit coupling and no counterpoise correction. The second continuum is C-PCM, with 1.2 times the van der Waals radii (1.32 Å for H, and at least 2.4 Å for metals) and no surface tensions. The values in a vacuum are on the same structures. There most ions with two or more negative charges don't bind their last electrons, which only the basis holds in. CCSD(T) is a composite estimate of its basis limit in a vacuum, with ωB97M-V's solvation energy added: Hartree–Fock in quadruple zeta, MP2's correlation extrapolated from triple and quadruple zeta (both by PySCF), and Psi4's DLPNO-CCSD(T) less its local MP2 in triple zeta, with its normal cut-offs, but for a tight one on pairs and looser ones on triples. The bases are jun-cc-pV(n+d)Z for H, B to F and Al to Cl, cc-pwCVnZ for the d block, and aug-cc-pwCVnZ less its highest diffuse shell for the heavier p block, with core potentials from Cu on. The d block's outer cores and the heavier p block's d shells are correlated, and other cores are frozen. On 14 small reactions of ours, the local approximation was 0.014 eV (0.6% of their mean size) from canonical CCSD(T) on average, and at most 0.04 eV (3%), and bound every complex a little too weakly.", "charges_and_bond_orders": "Charges, Wiberg's bond orders (both in intrinsic atomic orbitals) and frontier levels are ωB97M-V's in SMD. Atoms are numbered by their lines in that point's own structure, and angles are in degrees.", "free_energies": "A free energy adds to each method's energy the zero-point and thermal terms of a rigid rotor and harmonic oscillator, with Grimme's free-rotor entropy for soft modes, at 1 mol/L. Each state is the lowest arrangement that was found for it, with no symmetry number or entropy of conformers, so values are for one bond. Changes of conformer and of hydrogen bonds, the moves of protons away from an intermediate's centre or within the reactants' and products' complexes, and a metal's uptake of water are all taken to be fast.", "barriers_and_rates": "The barrier is the largest rise in free energy along the path, from the separate reactants, their complex, or any intermediate that is reached before that rise's top. B3LYP-D4, with estimated thermal terms, judges which minima off the path are so reached. But where such a minimum seemed deep enough to raise the barrier, and its way in lay within about 30 kJ/mol of that top, ωB97M-V at 25 °C settles it for all methods. Every method's barrier is along the path that is lowest by ωB97M-V, which needn't be its own lowest. Rates are Eyring's, with no tunnelling or recrossing. The continuum is that of pure water at 25 °C at every temperature, which is a rough stand-in for a hot or concentrated bath, and its own entropy is counted in the energy. Bringing molecules together costs a gas's entropy here, so a barrier from the separate reactants probably grows too fast with temperature, by roughly 15 kJ/mol in 100 K, and these rates give no reliable activation energy."}, "known_errors": "These calculations missed their check against measurements, in every method. On 31 measured rates of molecules in water, ωB97M-V's barriers are 13 kJ/mol (17%) off on average, which is over a hundredfold in rate. It orders 49 of 53 clearly different pairs of molecules' rates rightly, but its differences are about as far off as the measured ones are large. Against 19 etch rates of Si, Ge and their compounds, each taken as one site's barrier, it's 27 kJ/mol (30%) off, and orders only 16 of 21 clear pairs rightly, so it doesn't predict selectivities. Its 22 activation energies are 30 kJ/mol (51%) too low on average. No molecule tested an oxidation, fluoride's attack on Si, or any bond of Si or Ge but Si–O, and nothing tested HfO₂, ZrO₂, a low-k film or any III–V compound but AlN. For Si–Si and Si–H bonds, ωB97M-V's barriers are 4 kJ/mol (5%) off on average against five etch rates of silicon, in baths with no oxidant. In our own tests, three new searches in place of the one, with an earlier and less thorough way of following them up, moved 102 barriers by 4 kJ/mol (6%) on average, 13 of them by over 10, and by at most 26. Converging and vibrating the structures again in a triple-zeta basis on every atom moved 21 smaller cases' barriers by 1.2 kJ/mol (1.4%) on average, and by at most 4. The forces leave out the grid's response. Adding it, on a finer grid, moved 34 structures' free energies by 0.3 kJ/mol on average (0.4% of a typical barrier), and by at most 3.", "separate_reactants": {"about": "The zero of every level is the cluster alone at 1 mol/L, and the etchant together with its waters at 1 mol/L, each in the continuum.", "cluster": {"centre": "Si2", "centre's_charge": 0.2, "centre's_neighbours": [{"atoms": "Si2–Si3", "group": "SiH₃, which leaves", "length_ang": 2.348, "bond_order": 1.01, "charge": 0.4}, {"atoms": "Si2–Si1", "group": "SiH₃", "length_ang": 2.347, "bond_order": 1.01, "charge": 0.4, "angle_from_the_leaving_atom": 111}, {"atoms": "Si2–H7", "group": "H", "length_ang": 1.489, "bond_order": 0.96, "charge": -0.11, "angle_from_the_leaving_atom": 110}, {"atoms": "Si2–H8", "group": "H", "length_ang": 1.489, "bond_order": 0.96, "charge": -0.11, "angle_from_the_leaving_atom": 110}], "highest_filled_eV": -9.796, "lowest_empty_eV": 1.121}, "etchant_with_its_waters": {"molecules": "HF + 6 H₂O", "highest_filled_eV": -11.589}}, "mechanism": "associative: the centre takes a new group, and the bond breaks afterwards", "lowest_path_found": [{"point": "the reactants' complex", "molecules": "Si₃H₈ + HF + 6 H₂O", "free_energy_at_25_C_kJ_per_mol": {"ωB97M-V": 29.8, "PBE0-D3(BJ)": 30.1, "r²SCAN-D4": 29.7, "LC-ωPBE-D3(BJ)": 28.7, "ωB97M-V in C-PCM": 38.2}, "energy_without_thermal_terms_by_ωB97M-V_kJ_per_mol": -23.3, "centre": "Si2", "centre's_charge": 0.19, "centre's_neighbours": [{"atoms": "Si2–Si3", "group": "SiH₃, which leaves", "length_ang": 2.348, "bond_order": 1.01, "charge": 0.39}, {"atoms": "Si2–Si1", "group": "SiH₃", "length_ang": 2.348, "bond_order": 1.01, "charge": 0.39, "angle_from_the_leaving_atom": 110}, {"atoms": "Si2–H14", "group": "H", "length_ang": 1.49, "bond_order": 0.96, "charge": -0.11, "angle_from_the_leaving_atom": 109}, {"atoms": "Si2–H15", "group": "H", "length_ang": 1.484, "bond_order": 0.96, "charge": -0.11, "angle_from_the_leaving_atom": 110}]}, {"point": "saddle 1", "what": "Between the two ends of its descents, Si2–F4 forms, H19 moves from F4 to O9 and H21 moves from O9 to O5.", "unstable_mode_per_cm": "100i", "that_mode_mostly_changes": ["Si2–F4"], "free_energy_at_25_C_kJ_per_mol": {"ωB97M-V": 84.7, "PBE0-D3(BJ)": 85.9, "r²SCAN-D4": 85.3, "LC-ωPBE-D3(BJ)": 88.0, "ωB97M-V in C-PCM": 99.6}, "energy_without_thermal_terms_by_ωB97M-V_kJ_per_mol": 25.2, "centre": "Si2", "centre's_charge": 0.39, "centre's_neighbours": [{"atoms": "Si2–Si3", "group": "SiH₃, which leaves", "length_ang": 2.402, "bond_order": 0.91, "charge": 0.27}, {"atoms": "Si2–Si1", "group": "SiH₃", "length_ang": 2.342, "bond_order": 0.98, "charge": 0.37, "angle_from_the_leaving_atom": 100}, {"atoms": "Si2–F4", "group": "F", "length_ang": 2.155, "bond_order": 0.16, "charge": -0.71, "hydrogen_bonds_accepted": 1, "angle_from_the_leaving_atom": 180}, {"atoms": "Si2–H14", "group": "H", "length_ang": 1.486, "bond_order": 0.93, "charge": -0.14, "angle_from_the_leaving_atom": 98}, {"atoms": "Si2–H15", "group": "H", "length_ang": 1.489, "bond_order": 0.92, "charge": -0.16, "angle_from_the_leaving_atom": 98}], "other_changing_bonds": [{"atoms": "F4–H19", "length_ang": 1.501, "bond_order": 0.17}, {"atoms": "O5–H21", "length_ang": 1.044, "bond_order": 0.62}, {"atoms": "O9–H21", "length_ang": 1.483, "bond_order": 0.22}]}, {"point": "intermediate 1", "what": "an adduct", "molecules": "Si₃H₈F⁻ + H₃O⁺ + 5 H₂O", "free_energy_at_25_C_kJ_per_mol": {"ωB97M-V": 74.5, "PBE0-D3(BJ)": 74.8, "r²SCAN-D4": 75.0, "LC-ωPBE-D3(BJ)": 81.5, "ωB97M-V in C-PCM": 89.7}, "energy_without_thermal_terms_by_ωB97M-V_kJ_per_mol": 14.8, "centre": "Si2", "centre's_charge": 0.52, "centre's_neighbours": [{"atoms": "Si2–Si3", "group": "SiH₃, which leaves", "length_ang": 2.47, "bond_order": 0.82, "charge": 0.2}, {"atoms": "Si2–Si1", "group": "SiH₃", "length_ang": 2.344, "bond_order": 0.97, "charge": 0.32, "angle_from_the_leaving_atom": 91}, {"atoms": "Si2–F4", "group": "F", "length_ang": 1.879, "bond_order": 0.28, "charge": -0.68, "hydrogen_bonds_accepted": 1, "angle_from_the_leaving_atom": 176}, {"atoms": "Si2–H14", "group": "H", "length_ang": 1.492, "bond_order": 0.91, "charge": -0.16, "angle_from_the_leaving_atom": 91}, {"atoms": "Si2–H15", "group": "H", "length_ang": 1.497, "bond_order": 0.88, "charge": -0.19, "angle_from_the_leaving_atom": 91}]}, {"point": "saddle 2", "what": "Between the two ends of its descents, Si2–Si3 breaks and H28 moves from O9 to Si3.", "unstable_mode_per_cm": "779i", "that_mode_mostly_changes": ["Si3–H28", "O9–H28"], "free_energy_at_25_C_kJ_per_mol": {"ωB97M-V": 104.3, "PBE0-D3(BJ)": 111.0, "r²SCAN-D4": 105.5, "LC-ωPBE-D3(BJ)": 118.3, "ωB97M-V in C-PCM": 113.6}, "energy_without_thermal_terms_by_ωB97M-V_kJ_per_mol": 57.8, "centre": "Si2", "centre's_charge": 0.84, "centre's_neighbours": [{"atoms": "Si2–Si3", "group": "SiH₃, which leaves", "length_ang": 3.273, "bond_order": 0.14, "charge": -0.06}, {"atoms": "Si2–Si1", "group": "SiH₃", "length_ang": 2.349, "bond_order": 0.98, "charge": 0.35, "angle_from_the_leaving_atom": 81}, {"atoms": "Si2–F4", "group": "F", "length_ang": 1.674, "bond_order": 0.54, "charge": -0.59, "hydrogen_bonds_accepted": 1, "angle_from_the_leaving_atom": 165}, {"atoms": "Si2–H14", "group": "H", "length_ang": 1.472, "bond_order": 0.92, "charge": -0.16, "angle_from_the_leaving_atom": 88}, {"atoms": "Si2–H15", "group": "H", "length_ang": 1.479, "bond_order": 0.91, "charge": -0.14, "angle_from_the_leaving_atom": 63}], "other_changing_bonds": [{"atoms": "Si3–H28", "length_ang": 1.958, "bond_order": 0.41}, {"atoms": "O9–H28", "length_ang": 1.153, "bond_order": 0.48}]}, {"point": "the products' complex", "molecules": "Si₂H₇OF + SiH₄ + 5 H₂O", "free_energy_at_25_C_kJ_per_mol": {"ωB97M-V": -51.5, "PBE0-D3(BJ)": -19.2, "r²SCAN-D4": -29.9, "LC-ωPBE-D3(BJ)": -33.0, "ωB97M-V in C-PCM": -46.8}, "energy_without_thermal_terms_by_ωB97M-V_kJ_per_mol": -98.4, "centre": "Si2", "centre's_charge": 0.89, "centre's_neighbours": [{"atoms": "Si2–Si3", "group": "SiH₄, which leaves", "length_ang": 4.056, "bond_order": 0, "charge": 0.58}, {"atoms": "Si2–Si1", "group": "SiH₃", "length_ang": 2.344, "bond_order": 0.97, "charge": 0.34}, {"atoms": "Si2–F4", "group": "F", "length_ang": 1.683, "bond_order": 0.52, "charge": -0.64, "hydrogen_bonds_accepted": 0}, {"atoms": "Si2–O9", "group": "OH₂", "length_ang": 2.346, "bond_order": 0.2, "charge": -0.73, "hydrogen_bonds_accepted": 1}, {"atoms": "Si2–H14", "group": "H", "length_ang": 1.478, "bond_order": 0.92, "charge": -0.16}, {"atoms": "Si2–H15", "group": "H", "length_ang": 1.478, "bond_order": 0.91, "charge": -0.17}], "imaginary_modes_counted_as_real_per_cm": ["28i", "7i"]}], "barrier": {"at_25_C_kJ_per_mol": {"ωB97M-V": 104.3, "PBE0-D3(BJ)": 111.0, "r²SCAN-D4": 105.5, "LC-ωPBE-D3(BJ)": 118.3, "ωB97M-V in C-PCM": 113.6}, "range_over_the_methods_kJ_per_mol": 14.0, "that_range_as_percent_of_ωB97M-V's_barrier": 13, "by_ωB97M-V_it_runs": "from the separate reactants to saddle 2", "its_parts_by_ωB97M-V_kJ_per_mol": {"energy_in_a_vacuum": 75.0, "the_continuum": -17.2, "zero_point_energy": -2.9, "thermal_enthalpy": 2.9, "minus_T_times_entropy": 46.4}, "the_same_rise_by_the_structures'_B3LYP-D4_kJ_per_mol": 125.3}, "rates": [{"celsius": 25, "barrier_by_ωB97M-V_kJ_per_mol": 104.3, "log10_of_the_rate_per_second_with_1_mol_per_L_of_etchant": {"ωB97M-V": -5.5, "PBE0-D3(BJ)": -6.7, "r²SCAN-D4": -5.7, "LC-ωPBE-D3(BJ)": -7.9, "ωB97M-V in C-PCM": -7.1}, "log10_of_the_dilute_rate_constant_from_the_separate_reactants_by_ωB97M-V_L_per_mol_s": -5.5}, {"celsius": 80, "barrier_by_ωB97M-V_kJ_per_mol": 113.3, "log10_of_the_rate_per_second_with_1_mol_per_L_of_etchant": {"ωB97M-V": -3.9, "PBE0-D3(BJ)": -4.9, "r²SCAN-D4": -4.1, "LC-ωPBE-D3(BJ)": -6.0, "ωB97M-V in C-PCM": -5.3}}], "another_path": {"mechanism": "direct: no adduct of the new group was found to lie on the path", "points": ["the reactants' complex", {"point": "saddle 3", "what": "Between the two ends of its descents, Si2–F4 forms, Si2–Si3 breaks, H20 moves from O5 to O7, H24 moves from O7 to Si3, H26 moves from F4 to O8 and H27 moves from O8 to O5.", "unstable_mode_per_cm": "876i", "that_mode_mostly_changes": ["Si3–H24", "O7–H24"], "free_energy_at_25_C_kJ_per_mol": {"ωB97M-V": 108.7, "PBE0-D3(BJ)": 114.6, "r²SCAN-D4": 109.7, "LC-ωPBE-D3(BJ)": 121.7, "ωB97M-V in C-PCM": 120.9}, "energy_without_thermal_terms_by_ωB97M-V_kJ_per_mol": 63.7, "centre": "Si2", "centre's_charge": 0.86, "centre's_neighbours": [{"atoms": "Si2–Si3", "group": "SiH₃, which leaves", "length_ang": 3.308, "bond_order": 0.12, "charge": -0.06}, {"atoms": "Si2–Si1", "group": "SiH₃", "length_ang": 2.352, "bond_order": 0.98, "charge": 0.35, "angle_from_the_leaving_atom": 82}, {"atoms": "Si2–F4", "group": "F", "length_ang": 1.656, "bond_order": 0.57, "charge": -0.61, "hydrogen_bonds_accepted": 0, "angle_from_the_leaving_atom": 166}, {"atoms": "Si2–H14", "group": "H", "length_ang": 1.481, "bond_order": 0.91, "charge": -0.15, "angle_from_the_leaving_atom": 62}, {"atoms": "Si2–H15", "group": "H", "length_ang": 1.475, "bond_order": 0.92, "charge": -0.16, "angle_from_the_leaving_atom": 82}], "other_changing_bonds": [{"atoms": "Si3–H24", "length_ang": 1.946, "bond_order": 0.42}, {"atoms": "O7–H24", "length_ang": 1.163, "bond_order": 0.47}]}, "the products' complex"], "barrier_at_25_C_kJ_per_mol": {"ωB97M-V": 108.7, "PBE0-D3(BJ)": 114.6, "r²SCAN-D4": 109.7, "LC-ωPBE-D3(BJ)": 121.7, "ωB97M-V in C-PCM": 120.9}}, "net_reaction": {"about": "That bond's reaction with the neutral reagent, between separate molecules in the continuum with no explicit water, each at 1 mol/L but for water, which is pure. Against eight measured equilibria, ωB97M-V's net reactions are 28 kJ/mol (109%) too favourable for the four in which HF replaces a borate's OH, and 6 (47%) off on average for the rest. Against the NBS tables (Wagman et al., J. Phys. Chem. Ref. Data 11, Suppl. 2, 1982), ωB97M-V in SMD hydrates a lone HF 14 kJ/mol (43%) too weakly, and a water 4 kJ/mol (16%) too strongly, which by itself makes the side with HF too high.", "smiles": "F + [SiH3][SiH2][SiH3] >> F[SiH2][SiH3] + [SiH4]", "free_energy_at_25_C_kJ_per_mol": {"ωB97M-V": -104.9, "PBE0-D3(BJ)": -81.4, "r²SCAN-D4": -97.3, "LC-ωPBE-D3(BJ)": -89.7, "CCSD(T)": -98.3, "ωB97M-V in C-PCM": -106.2}, "energy_without_thermal_terms_by_ωB97M-V_kJ_per_mol": -98.1}, "other_saddles_or_held_points": {"about": "These are the structures' own B3LYP-D4 energies, with no thermal terms, above the reactants' complex. None is on the paths above.", "list": [{"between": ["the products' complex", "an intermediate with the bond broken and a new group on the centre"], "is_a_saddle": true, "energy_kJ_per_mol": 100.1, "changing_bonds_ang": ["Si–H 2.28", "O–H 1.21", "O–H 1.21"]}]}, "starts_in_the_search": 8380, "series": ["Si–SiH₃, with H or SiH₃ on the centre, in which what changes is the number of SiH₃ groups on the centre", "Si(SiH₃)–SiH₃, with H or OH on the centre, in which what changes is the number of OH groups on the centre", "Si(SiH₃)–SiH₃, with H or F on the centre, in which what changes is the number of F groups on the centre", "MH₂ with two M′H₃ groups, one of which leaves, in which what changes is the elements M and M′", "SiH₂(SiH₃)–SiH₃ with each etchant"], "structures_ang": {"the separate cluster": ["Si 0.111 -1.782 0.814", "Si -0.860 0.305 0.353", "Si 0.521 1.559 -1.073", "H 0.327 -2.533 -0.451", "H 1.427 -1.596 1.481", "H -0.759 -2.597 1.703", "H -2.189 0.105 -0.289", "H -1.071 1.049 1.626", "H -0.070 2.893 -1.359", "H 0.709 0.839 -2.360", "H 1.854 1.757 -0.445"], "the reactants' complex": ["Si 3.159 -0.225 0.424", "Si 1.692 1.599 0.611", "Si 1.307 2.068 2.880", "F -1.605 1.457 -2.619", "O -3.058 0.269 -1.182", "O 0.222 -1.908 -0.973", "O 0.686 0.045 -2.796", "O -2.433 -2.322 -1.510", "O -0.594 -1.321 1.586", "O -2.348 0.739 1.360", "H 2.647 -1.386 1.196", "H 3.359 -0.639 -0.989", "H 4.481 0.158 0.989", "H 2.307 2.790 -0.039", "H 0.402 1.318 -0.068", "H 0.304 3.153 3.049", "H 2.572 2.491 3.538", "H 0.804 0.853 3.574", "H 0.724 -0.321 -3.693", "H -2.815 0.475 -0.233", "H -2.876 -0.706 -1.296", "H -0.137 0.586 -2.777", "H 0.450 -1.206 -1.639", "H -2.271 0.915 -1.955", "H 0.884 -2.607 -1.084", "H -1.465 -2.296 -1.306", "H -2.822 -2.890 -0.828", "H -0.211 -1.504 0.695", "H 0.166 -1.220 2.178", "H -1.883 1.588 1.412", "H -1.651 0.046 1.496"], "saddle 1": ["Si -1.637 -0.960 -0.505", "Si 0.143 -2.185 -1.410", "Si 0.300 -1.164 -3.579", "F -0.015 -3.101 0.535", "O 1.148 0.312 2.617", "O -1.446 2.912 0.404", "O -0.854 1.907 2.838", "O 2.212 0.605 0.297", "O 0.406 -2.097 2.804", "O 0.617 2.169 -1.300", "H -2.141 0.093 -1.434", "H -1.252 -0.280 0.756", "H -2.791 -1.854 -0.206", "H -0.104 -3.582 -1.850", "H 1.525 -1.894 -0.937", "H -0.935 -1.354 -4.405", "H 1.427 -1.640 -4.444", "H 0.477 0.326 -3.519", "H 0.220 -2.498 1.889", "H 0.335 0.934 2.696", "H 0.817 -0.676 2.690", "H -1.478 3.881 0.398", "H -0.738 2.674 -0.238", "H -1.643 1.423 3.128", "H -1.089 2.283 1.946", "H 2.229 -0.267 -0.133", "H 1.556 0.437 1.684", "H 0.383 1.661 -2.096", "H -0.426 -2.165 3.297", "H 1.647 1.165 -0.291", "H 1.108 2.938 -1.632"], "intermediate 1": ["Si -1.664 -1.031 -0.316", "Si 0.137 -2.282 -1.147", "Si -0.024 -1.161 -3.341", "F 0.355 -3.189 0.485", "O 0.900 0.371 2.564", "O -1.189 3.282 0.294", "O -1.261 1.734 2.503", "O 2.142 0.603 0.338", "O 0.418 -2.118 2.864", "O 0.768 2.237 -1.383", "H -1.402 0.422 -0.501", "H -2.033 -1.231 1.115", "H -2.879 -1.344 -1.124", "H -0.101 -3.614 -1.773", "H 1.543 -1.798 -0.980", "H -1.295 -1.389 -4.111", "H 1.051 -1.574 -4.309", "H 0.094 0.343 -3.338", "H 1.131 -2.551 3.359", "H 0.013 0.895 2.529", "H 0.698 -0.632 2.691", "H -0.938 4.198 0.490", "H -0.498 2.952 -0.327", "H -2.038 1.161 2.412", "H -1.254 2.305 1.687", "H 2.119 -0.270 -0.093", "H 1.381 0.480 1.660", "H 0.428 1.658 -2.090", "H 0.410 -2.552 1.968", "H 1.667 1.204 -0.288", "H 1.322 2.892 -1.838"], "saddle 2": ["Si 1.216 -1.102 -2.103", "Si 1.664 0.417 -0.367", "Si 2.457 -2.364 1.166", "F 1.701 1.898 -1.145", "O -1.491 2.390 1.733", "O -2.217 1.570 -0.798", "O -0.554 2.703 -2.627", "O -0.839 0.191 3.180", "O -0.554 -1.790 1.512", "O -2.123 -1.128 -0.468", "H 0.471 -2.304 -1.666", "H 2.498 -1.524 -2.725", "H 0.412 -0.401 -3.143", "H 0.612 0.603 0.645", "H 3.018 0.339 0.224", "H 3.340 -2.483 -0.053", "H 2.403 -3.810 1.609", "H 3.420 -1.785 2.173", "H -2.135 -0.155 -0.659", "H -0.714 2.963 1.636", "H -1.730 2.126 0.811", "H -1.642 1.973 -1.501", "H -3.118 1.863 -1.003", "H 0.320 2.511 -2.240", "H -0.558 2.233 -3.475", "H -1.091 1.005 2.666", "H -1.557 0.053 3.817", "H 0.569 -1.852 1.258", "H -1.100 -1.548 0.693", "H -2.004 -1.566 -1.324", "H -0.672 -1.027 2.175"], "the products' complex": ["Si 1.820 0.237 -1.732", "Si 2.346 0.006 0.541", "Si 2.188 -3.897 -0.552", "F 4.001 -0.296 0.497", "O -2.491 3.232 1.625", "O -2.891 -0.030 -1.777", "O -1.554 2.173 -0.760", "O -0.713 1.632 2.983", "O 0.050 0.470 0.663", "O -1.577 -1.602 0.055", "H 0.695 -0.659 -2.105", "H 2.980 -0.088 -2.605", "H 1.409 1.638 -2.021", "H 2.343 1.230 1.370", "H 1.893 -1.221 1.229", "H 2.820 -2.774 -1.286", "H 2.349 -5.147 -1.336", "H 2.839 -4.052 0.771", "H -1.075 -2.287 -0.414", "H -2.296 4.179 1.697", "H -2.198 2.975 0.719", "H -2.493 0.825 -1.487", "H -3.841 0.062 -1.609", "H -0.864 1.619 -0.315", "H -1.077 2.738 -1.387", "H -1.204 1.057 3.589", "H -1.391 2.239 2.593", "H 0.744 -3.615 -0.366", "H -0.202 0.816 1.561", "H -2.096 -1.131 -0.645", "H -0.515 -0.332 0.505"], "saddle 3": ["Si -1.783 -3.030 0.508", "Si 0.215 -2.554 -0.638", "Si -1.571 -0.015 -1.779", "F 1.170 -3.896 -0.466", "O 0.647 -0.650 2.771", "O -1.167 3.708 -1.637", "O -0.911 0.652 1.141", "O 3.116 -0.199 1.758", "O 0.380 2.835 0.410", "O 2.416 1.189 -0.502", "H -2.095 -2.000 1.528", "H -1.640 -4.340 1.204", "H -2.916 -3.137 -0.445", "H 0.052 -2.425 -2.104", "H 1.037 -1.460 -0.086", "H -2.438 -1.039 -2.463", "H -0.520 0.255 -2.826", "H -2.439 1.223 -1.938", "H 0.546 3.551 1.042", "H -0.308 0.086 1.735", "H 0.481 -1.603 2.838", "H -0.662 3.923 -2.438", "H -1.683 2.916 -1.877", "H -1.080 0.175 0.094", "H -0.422 1.512 0.954", "H 3.586 -1.000 1.481", "H 1.575 -0.563 2.422", "H 1.719 1.815 -0.197", "H -0.156 3.228 -0.329", "H 2.904 0.280 0.916", "H 1.947 0.564 -1.076"]}, "run_times": ["search by a learned potential (OrbMol-v2) plus a model of solvation (31 atoms): 983 s on 32 vCPUs (AMD EPYC).", "convergence of saddles, with the descents to their ends, by B3LYP-D4 in C-PCM water, in PySCF, 5 runs (31 atoms): 936 to 3,426 s each on 8 vCPUs (AMD EPYC, Intel Xeon).", "relaxation of the lowest candidates by B3LYP-D4 in C-PCM water, in PySCF, 3 runs (31 atoms): 398 to 573 s each on 8 vCPUs (AMD EPYC, Intel Xeon).", "vibrations by B3LYP-D4 in C-PCM water, in PySCF, 6 runs (31 atoms): 482 to 898 s each on 32 vCPUs (AMD EPYC, Intel Xeon).", "def2-TZVPD single points in PySCF, in four functionals in SMD water, and in ωB97M-V also in C-PCM and a vacuum, 13 runs (2 to 31 atoms): 11 to 1,381 s each on 4 vCPUs (AMD EPYC, Intel Xeon).", "search by a learned potential (OrbMol-v2) plus a model of solvation, 2 runs (11 to 20 atoms): 46 to 680 s each on 16 vCPUs (AMD EPYC, Intel Xeon).", "relaxation of the lowest candidates by B3LYP-D4 in C-PCM water, in PySCF, 5 runs (2 to 20 atoms): 12 to 271 s each on 4 vCPUs (AMD EPYC, Intel Xeon).", "vibrations by B3LYP-D4 in C-PCM water, in PySCF, 4 runs (2 to 11 atoms): 7 to 121 s each on 4 vCPUs (AMD EPYC).", "vibrations by B3LYP-D4 in C-PCM water, in PySCF (20 atoms): 299 s on 16 vCPUs (Intel Xeon).", "search by a learned potential (OrbMol-v2) plus a model of solvation, 3 runs (2 to 8 atoms): 11 to 25 s each on 4 vCPUs (AMD EPYC)."]}